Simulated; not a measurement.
{"formula": "Zn2ScSbO6", "space_group": "R3", "property": "relaxed structure and formation energy", "method": {"name": "r²SCAN", "program": "dft", "known_error": "On oxides and halides in our tests, it missed measured formation enthalpies by 0.07 eV per atom and volumes by 1% on average. Its competing phases and elements may have used one too. Put on one zero, their energies agreed within 0.13 meV per atom in nine of ten, but about one magnetic run in fifty ended in another state."}, "notes": ["A learned potential took the relaxation's first steps, and DFT finished it. No distortion of lower symmetry was looked for, except any that an order of spins or orbitals brings, so the crystal may be unstable against one.", "The values with spin–orbit coupling rest on a further run, with no atom moved. All the others leave it out.", "The hull is built from a list of measured and predicted phases of these elements, in the same method. Most of those were relaxed by a learned potential and then loosely by DFT, which in a few left the potential's cell as it was.", "In our tests the cohesive energies of 22 transition metals missed by 0.4 eV per atom on average, and a compound carries its elements' errors in proportion.", "A label such as Zn1 counts that element's sites, in the structure's order.", "Our list of phases has no other structure of this formula, so none was compared.", "The gap in r²SCAN is typically 20 to 30% too narrow, by our tests."], "values": {"formation_energy_eV_per_atom": -2.181, "energy_above_hull_meV_per_atom": 8, "cohesive_energy_eV_per_atom": 4.84, "band_gap_eV": 3.35, "gap_is_direct": true, "least_direct_gap_eV": 3.35, "density_g_per_cm3": 5.89, "volume_Å3_per_atom": 11.09, "magnetic_order": "none", "formation_energy_with_spin_orbit_eV_per_atom": -2.177, "band_gap_with_spin_orbit_eV": 3.34, "least_direct_gap_with_spin_orbit_eV": 3.34, "dimensions_of_bonding": 3, "is_polar": true, "nearest_neighbours_Å": {"Sb–O": 1.98, "Zn–O": 1.99, "Sc–O": 2.07}, "neighbours": {"Zn1": "6 O (3 at 1.99 and 3 at 2.33 Å) [ZnO₆ octahedron, uneven bonds, angles 75 to 111°]", "Zn2": "6 O (3 at 1.99 and 3 at 2.37 Å) [ZnO₆ octahedron, uneven bonds, angles 69 to 111°]", "Sc": "6 O (3 at 2.07 and 3 at 2.16 Å) [ScO₆ octahedron, angles 83 to 98°]", "Sb": "6 O (3 at 1.98 and 3 at 2.00 Å) [SbO₆ octahedron, angles 85 to 96°]", "O1": "1 Sb at 1.98 Å, 2 Zn at 1.99 and 2.33 Å and 1 Sc at 2.16 Å", "O2": "2 Zn at 1.99 and 2.37 Å, 1 Sb at 2.00 Å and 1 Sc at 2.07 Å"}, "shortest_distances_of_other_pairs_Å": {"Zn–Sc": 3.05, "Zn–Sb": 3.06, "Zn–Zn": 3.77, "Sc–Sb": 3.78}, "lowest_mixture_of_other_formulas": [{"formula": "Zn7Sb2O12", "space_group": "Cmme", "share_of_atoms": 0.6, "formation_energy_eV_per_atom": -1.631}, {"formula": "Sc11Sb3O24", "space_group": "P1", "share_of_atoms": 0.271, "formation_energy_eV_per_atom": -3.249, "structure_is_by_analogy": true}, {"formula": "ScSbO4", "space_group": "P2_1/c", "share_of_atoms": 0.129, "formation_energy_eV_per_atom": -2.556, "structure_is_from": "OQMD"}], "energy_above_that_mixture_meV_per_atom": 8}, "structure": {"cell": {"a": 5.23, "c": 14.038}, "sites": [["Zn", "3a", 0, 0, 0], ["Zn", "3a", 0, 0, 0.4947], ["Sc", "3a", 0, 0, 0.2173], ["Sb", "3a", 0, 0, 0.7124], ["O", "9b", 0.0327, 0.3396, 0.7845], ["O", "9b", 0.0414, 0.6777, 0.2891]], "relaxed_in": "r²SCAN", "before_relaxation": {"source": "a calculated one, made by putting other elements into a structure from the Materials Project or the Crystallography Open Database and relaxing it with the learned potential PET-OMat", "space_group": "R3", "cell": {"a": 5.292, "c": 14.255}, "sites": [["Zn", "3a", 0, 0, 0], ["Zn", "3a", 0, 0, 0.4933], ["Sc", "3a", 0, 0, 0.217], ["Sb", "3a", 0, 0, 0.7118], ["O", "9b", 0.034, 0.3399, 0.7844], ["O", "9b", 0.0419, 0.6801, 0.2889]]}}, "notes_on_the_results": {"notes": ["Through its 6 O, Zn1 shares a face with 1 Sc, edges with 3 Sb, and corners with 6 Zn (Zn–O–Zn 121 to 125°) and 3 Sc. Through its 6 O, Zn2 shares a face with 1 Sb, edges with 3 Sc, and corners with 6 Zn (Zn–O–Zn 121 to 125°) and 3 Sb. Through its 6 O, Sc shares a face with 1 Zn, edges with 3 Zn, and corners with 3 Zn and 6 Sb. Through its 6 O, Sb shares a face with 1 Zn, edges with 3 Zn, and corners with 3 Zn and 6 Sc.", "The formation energy is relative to hcp Zn, hcp Sc (ferromagnetic in r²SCAN, unlike the real metal; the moments lower that metal by about 40 meV per Sc atom), rhombohedral Sb and O₂ molecules.", "The relaxed crystal is itself among the listed phases, one built by analogy with a form of Cd₂ScSbO₆.", "No moments survive from a start with parallel spins.", "The band gap is direct, at Γ. The valence bands are as high at a point near k = (0, 0, 0.29), to within 0.01 eV. Here k is in the reciprocal axes of the conventional cell."]}, "run_times": {"relaxation_and_ground_state": ["The learned potential PET-MAD, first guess at the structure, which DFT may not use (10 atoms): 13 s on 4 vCPUs (AMD EPYC).", "r²SCAN single point, 3 runs (10 atoms): from 6 s (4×4×4 k-mesh) to 18 s (7×7×7 k-mesh) on 4 vCPUs, summing to 33 s.", "r²SCAN relaxation (10 atoms, 98 k-points, 5 steps): 15 s on 4 vCPUs (Intel Xeon Platinum 8488C).", "r²SCAN single point with band energies, 2 runs (10 atoms, 98 k-points): 8 s (bands at 10 k-points) and 15 s (bands at 91 k-points) on 4 vCPUs (AMD EPYC).", "r²SCAN+SOC single point with band energies (10 atoms, 4×4×4 k-mesh, bands at 9 k-points): 17 s on 4 vCPUs (AMD EPYC).", "Together these used 6.7 vCPU-minutes."]}}